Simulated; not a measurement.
{"formula": "Tl2NpBr6", "space_group": "P-31m", "property": "band gap", "method": {"name": "HSE06, without phonons or spin–orbit coupling", "program": "dft", "known_error": "We have no test on such magnets, and in our tests on four magnetic dioxides of actinides HSE06 missed the measured gap by 0.3 eV on average."}, "notes": ["Spin–orbit coupling, which is left out, may narrow this gap.", "In our tests on 202 insulators with thallium, it took 0.15 eV off the gap in the median, and up to 1.0.", "HSE06 with spin–orbit coupling isn't set up here for magnets.", "The remaining notes are on the crystal's structure and ground state.", "A partly filled 5f shell has several states in r²SCAN, and a calculation can end in one that is up to 0.1 eV per atom above the lowest, with another gap and another ranking of the magnetic orders.", "The ground state's moments on neptunium are the spins alone, without the orbital moments that spin–orbit coupling brings. The real moments on neptunium, and their order, may be quite different, or they may vanish.", "r²SCAN puts the filled 5f levels of neptunium too high and the empty ones too low, so the real gap may be much wider than r²SCAN's, as it was by 1.5 to 2 eV in our tests of three dioxides.", "r²SCAN+rVV10 can choose the wrong magnetic order, or give one to a crystal that really has none."], "caution": "Some of these results are doubtful; see the notes after them.", "values": {"band_gap_eV": 2.17, "gap_type": "direct", "valence_top_at": "A", "conduction_bottom_at": "A", "least_direct_gap_eV": 2.17, "band_gap_with_spin_orbit_eV": null}, "structure": {"cell": {"a": 7.977, "c": 6.314}, "sites": [["Tl", "2c", "1/3", "2/3", 0], ["Np", "1a", 0, 0, 0], ["Br", "6k", 0.2849, 0, 0.2511]], "relaxed_in": "r²SCAN+rVV10", "starting_structure": "a calculated one, made by putting other elements into a structure from the Materials Project or the Crystallography Open Database and relaxing it with the learned potential PET-OMat"}, "ground_state": {"method": "r²SCAN+rVV10", "program": "dft", "energy_above_hull_meV_per_atom": 53, "band_gap_eV": 1.18, "magnetic_order": "ferromagnetic", "kind_of_order_is_decided_in_this_method": false}, "notes_on_the_results": {"notes": ["Both edges belong to the majority spin.", "HSE06's state is the lower of two that were found with the d or f orbitals filled differently, by 15 meV per atom.", "The remaining notes are on the crystal's structure and ground state.", "The crystal lies 53 meV per atom above another structure of this formula, one from Alexandria in space group P2_1/c.", "The magnetic order is undecided, since the states that were compared may fill their orbitals differently."]}, "run_times": {"this_property": ["HSE06 single point with band energies, 2 runs (9 atoms, 24 k-points, bands at 1 k-point, spin-polarised): 2.0 to 2.1 min each on 16 vCPUs (Intel Xeon).", "PBEsol+U single point, 2 runs (9 atoms, 12 k-points, spin-polarised): 5 to 10 s each on 4 vCPUs (Intel Xeon).", "PBEsol+U search for the lowest filling of the orbitals (9 atoms, 12 k-points, spin-polarised, light settings): 69 s on 4 vCPUs (Intel Xeon).", "Together these used 72 vCPU-minutes."]}}